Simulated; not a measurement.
{"formula": "LaNiZnN", "space_group": "P4/nmm", "property": "optical response and colour of a metal", "method": {"name": "r²SCAN", "program": "dft", "known_error": "In our tests on 21 metals, its reflectance near 633 nm missed the measured one by 4 percentage points in the median, but by 19 to 28 in copper, TiN and AuAl₂, and in an earlier test by 38 in VN."}, "notes": ["The spectrum is that of independent particles, without local fields or spin–orbit coupling. The free electrons' damping isn't calculated, but taken as 0.1 eV. The transitions between bands are smeared by 0.1 eV, and their lifetimes, which would smooth peaks and dips, are left out.", "A reflectance is a flat surface's at normal incidence, and the colour is that of its mirror reflection in daylight. They and ε are means over polarisations. The film is free-standing and has that mean ε, and the sunlight is AM1.5G. The sphere is far smaller than the wavelength, and a value for a range is a mean over photon energy.", "r²SCAN misplaces the f levels of La, so the transitions from or to them are unreliable.", "The lowest plasmon is taken as the first energy at which ε₁ rises through zero with an ε₂ under 2, or under 5 if that zero is sharp. The strongest peak of energy loss can lie far higher. Over 8 eV ε₁ often grazes zero, so the plasmon can be many eV wide, and another zero could have counted. Its energy hasn't been tested against measurement."], "structure": {"origin_choice": 2, "cell": {"a": 3.851, "c": 8.695}, "sites": [["La", "2c", 0.25, 0.25, 0.3504], ["Ni", "2c", 0.25, 0.25, 0.8329], ["Zn", "2a", 0.75, 0.25, 0], ["N", "2c", 0.25, 0.25, 0.6257]], "relaxed_in": "r²SCAN", "starting_structure": "a calculated one from the Alexandria database"}, "values": {"unscreened_plasma_energy_of_free_electrons_eV": 3.53, "least_unscreened_plasma_energy_over_polarisations_eV": 2.14, "polarisation_of_plasmon_and_onset": "across c", "lowest_plasmon_eV": 12.64, "interband_onset_eV": null, "reflectance_percent": {"450 nm": 44, "550 nm": 51, "633 nm": 51, "650 nm": 51}, "permittivity_at_633_nm": {"ε1": -1.3, "ε2": 19}, "interband_ε2": {"0.5 eV": 19, "0.75 eV": 12, "1 eV": 15, "1.25 eV": 18, "1.5 eV": 19, "2 eV": 17, "3 eV": 6.5, "5 eV": 5.4}, "plasmonic_quality_−ε1/ε2_at_633_nm": 0.07, "colour_CIELAB": {"L*": 76, "a*": -3, "b*": 7, "C*": 7}, "sunlight_absorbed_by_an_opaque_piece_percent": 51, "daylight_through_a_10_nm_film_percent": 31, "width_of_hyperbolic_range_eV": 0.0, "absorption_of_a_small_sphere_in_water_um2_per_um3": {"400 to 700 nm": 23, "700 to 1350 nm": 6.5}, "mean_interband_ε2_from_800_to_2500_nm": 16}, "ground_state": {"method": "r²SCAN", "program": "dft", "energy_above_hull_meV_per_atom": 62, "magnetic_order": "none"}, "notes_on_the_results": {"notes": ["The free electrons' plasma energy is 3.53 eV (4.0 across c and 2.1 along c). The plasmon is given for light polarised across c, where the crystal conducts best. That polarisation's ε₁ first rises through zero at 0.94 eV, but with an ε₂ of 12 that is too damped to count as a plasmon. The lowest zero that is sharp, or has little loss, is the plasmon at 12.64 eV. By axis, the lowest plasmons are: none under 8 eV (a zero at 0.94 eV is too damped) across c and 6.16 eV (a zero at 0.31 eV is too damped) along c.", "Up to 8 eV, the mean ε₂ of the transitions between bands has local peaks of 20 at 1.8 eV, 8.0 at 4.4 eV and 6.3 at 6.6 eV. For light polarised across c, the ε₂ of the transitions between bands is already over 1 at 0.3 eV, the lowest energy that is looked at, so no onset is given. A clear window, in which it stays under 1 just above the plasmon, is looked for only where the plasmon lies under 5 eV.", "At 633 nm, by axis, ε is 1.6 + 12i across c and −7.0 + 31i along c. Depending on the polarisation, it reflects 44% across c and 65% along c, a contrast of 21 points.", "Between 0.5 and 5 eV, a small sphere of it in water absorbs with its most prominent peak at 2.88 eV, where its cross-section for each volume is 38 μm² per μm³ and ε is −0.37 + 5.1i for the polarisation that absorbs most. By 5 eV that cross-section has risen further, to 56. The sphere's plasmon needs ε₁ near −3.5 and a small ε₂.", "From 4.46 eV to 6.15 eV, ε₁ is negative for one polarisation and positive for another, and that is the widest of several such stretches. But to count as hyperbolic it has to be larger in size than ε₂ in both, and no such range is 0.05 eV wide. Within that stretch it comes nearest at 5.76 eV, where ε is 2.7 + 5.0i across c and −0.98 + 5.5i along c."]}, "run_times": {"this_property": ["r²SCAN single point with independent-particle optics (8 atoms, 486 k-points, 122 bands, k·p interpolation between the k-points): 92 s on 4 vCPUs (AMD EPYC)."]}}